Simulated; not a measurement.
{"formula": "AgAuCr2Se4", "space_group": "P-6m2", "property": "effective masses", "method": {"name": "r²SCAN without spin–orbit coupling or phonons, as the bare bands' conductivity masses, averaged over each edge's carriers at 300 K", "program": "The DFT code and BoltzTraP2 26.3.1", "known_error": "We have no test on magnets, whose masses depend strongly on the functional."}, "notes": ["A carrier's mass is the harmonic mean over directions.", "The distance to the next band is the least at one k-point, among the states within 0.1 eV of the edge.", "Spin–orbit coupling on its heavy atoms can change the masses markedly.", "Spin–orbit coupling splits a degenerate valence top, and can make the holes' density-of-states mass lighter.", "The moments are held in their order, which a real crystal may have lost at 300 K. Another order, even of nearly the same energy, can halve or double a heavy mass.", "Coordinates of k are in the reciprocal axes of the conventional cell.", "The remaining notes are on the crystal's structure and ground state.", "With spin–orbit coupling a gap in r²SCAN is usually too narrow, so it needn't be nearer the real one than the gap without.", "r²SCAN can choose the wrong magnetic order, or give one to a crystal that really has none."], "caution": "The crystal's structure or ground state is in some doubt; see the notes after the results.", "structure": {"cell": {"a": 3.72, "c": 15.119}, "sites": [["Ag", "1a", 0, 0, 0], ["Au", "1d", "1/3", "2/3", 0.5], ["Cr", "2i", "2/3", "1/3", 0.2526], ["Se", "2g", 0, 0, 0.1638], ["Se", "2h", "1/3", "2/3", 0.3403]], "relaxed_in": "r²SCAN", "starting_structure": "a calculated one from the Open Quantum Materials Database"}, "values": {"electron_mass_mₑ": 0.75, "electron_masses_by_direction_mₑ": {"in the ab plane": 0.6, "along c": 1.4}, "electron_density_of_states_mass_mₑ": 2.6, "effective_density_of_conduction_states_at_300_K_per_cm3": 1e+20, "conduction_bottom_at": "near k = (0.32, 0, 0)", "distance_to_the_next_conduction_band_of_its_spin_eV": 0.69, "hole_mass_mₑ": 0.74, "hole_masses_by_direction_mₑ": {"in the ab plane": 0.7, "along c": 0.83}, "hole_density_of_states_mass_mₑ": 1.1, "effective_density_of_valence_states_at_300_K_per_cm3": 2.9e+19, "valence_top_at": "Γ", "distance_to_the_next_valence_band_of_its_spin_eV": 0.0}, "ground_state": {"method": "r²SCAN", "program": "dft", "energy_above_hull_meV_per_atom": 10, "magnetic_order": "antiferromagnetic"}, "notes_on_the_results": {"notes": ["Two bands of one spin meet at the valence top.", "The remaining notes are on the crystal's structure and ground state.", "Without a U, the gap in r²SCAN of a compound with moments on an open d shell can be several times too narrow."]}, "run_times": {"this_property": ["r²SCAN single point with band energies, 5 runs (8 atoms, 300 k-points, spin-polarised): from 17 s (bands at 42 k-points) to 69 s (bands at 254 k-points) on 16 vCPUs, summing to 3.1 min.", "r²SCAN single point with band energies, 2 runs (8 atoms, 300 k-points, spin-polarised): 36 s (bands at 9 k-points) and 39 s (bands at 1 k-point) on 4 vCPUs (AMD EPYC).", "BoltzTraP2, band interpolation and Boltzmann transport (8 atoms, 10 bands, 516 irreducible k-points): 46 s on 4 vCPUs (AMD EPYC).", "Together these used 58 vCPU-minutes."]}}